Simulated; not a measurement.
{"formula": "K3Ti(O2)2F3", "space_group": "Cmcm", "property": "orbital make-up of the electronic states", "method": {"name": "r²SCAN, with Löwdin's projections of the states", "program": "our DFT code", "known_error": "In our tests on 61 crystals, our DFT code and VASP agreed within 0.05 eV on a centre and 1 point on a share nine times in ten, but another choice of orbitals often changes a share by 10 to 60% of itself, and typically moves a centre by 0.1 eV, or by 0.3 for an early metal's d and 0.7 for a metal's p."}, "notes": ["Our DFT code projects the states on free atoms' orbitals, made orthogonal by Löwdin's method, and our own script averages over energy, so counts and shares are approximate.", "A shell's centre is the mean energy of the middle 80% of its filled states, over all its element's atoms, and its marks are the means around their 10% and 90% points. Its count includes its share of the bonds, so a formally empty shell has one too.", "What a shell has below the lowest energy that is counted, as in the 2s bands of N, O and F, is left out, so its count can be short.", "Energies are from the valence-band top, and states are counted down to −12 eV, or −17 for K 3p. A shell may have gaps between its marks, so its centre is a mean and needn't be a level. Weight in a distant band can pull a mark far out, and the centre too.", "The shares of the highest filled and the lowest empty state are means over any states that are degenerate with them. Those within 0.3 eV can differ, since a flatter band nearby can outweigh that state.", "The rest of the states lies in shells that aren't named, such as most elements' outer s, or in no orbital, as between the atoms. Most metals' empty p shells aren't projected on, so their neighbours' counts and shares take in part of that weight.", "The remaining notes are on the crystal's structure and ground state.", "In a wide-gap oxide of Ti, V, Nb, Ta, Mo or W, the gap in r²SCAN is typically 0 to 15% below the measured edge of absorption, by our tests."], "values": {"filled_shells": {"K 3p": {"electrons_per_atom": 6.0, "centre_eV": -12.28, "lower_mark_eV": -12.4, "upper_mark_eV": -12.1}, "Ti 3d": {"electrons_per_atom": 1.9, "centre_eV": -3.83, "lower_mark_eV": -5.4, "upper_mark_eV": -1.1}, "O 2p": {"electrons_per_atom": 4.4, "centre_eV": -3.33, "lower_mark_eV": -5.6, "upper_mark_eV": -0.2}, "F 2p": {"electrons_per_atom": 5.6, "centre_eV": -4.12, "lower_mark_eV": -5.2, "upper_mark_eV": -3.3}}, "shares_within_0.3_eV_of_the_valence_band_top_percent": {"O 2p": 97, "F 2p": 1, "Ti 3d": 1, "the rest": 2}, "shares_within_0.3_eV_of_the_conduction_band_bottom_percent": {"Ti 3d": 82, "O 2p": 9, "F 2p": 6, "the rest": 3}, "shares_of_the_highest_filled_state_percent": {"O 2p": 98, "Ti 3d": 1, "the rest": 1}, "shares_of_the_lowest_empty_state_percent": {"Ti 3d": 82, "O 2p": 7, "F 2p": 4, "the rest": 7}}, "structure": {"cell": {"a": 9.348, "b": 8.199, "c": 8.837}, "sites": [["K", "4c", 0, 0.2018, 0.25], ["K", "8e", 0.2983, 0, 0], ["Ti", "4c", 0, 0.7608, 0.25], ["O", "8g", 0.1445, 0.9246, 0.25], ["O", "8g", 0.2111, 0.7627, 0.25], ["F", "4c", 0, 0.5191, 0.25], ["F", "8f", 0, 0.2613, 0.5319]], "relaxed_in": "r²SCAN", "starting_structure": "a measured one from the Crystallography Open Database"}, "ground_state": {"method": "r²SCAN", "program": "our DFT code", "energy_above_hull_meV_per_atom": 68, "magnetic_order": "none"}, "notes_on_the_results": {"notes": ["The highest energy at which K 3p holds most of the states is −11.98 eV, and the next band begins 6.00 eV above that.", "The remaining notes are on the crystal's structure and ground state.", "The crystal's relaxation began in space group Cmc2_1 with 22 atoms in the primitive cell, and ended within 0.03 Å of the higher symmetry of space group Cmcm."]}, "run_times": {"this_property": ["Our DFT code, r²SCAN single point with density of states (22 atoms, 48 k-points, 567-point k-mesh for the density of states): 24 s on 16 vCPUs (AMD EPYC)."]}}